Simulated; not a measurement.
{"formula": "Cr21Fe2C6", "space_group": "Fm-3m", "property": "relaxed structure and formation energy", "method": {"name": "r²SCAN", "program": "dft", "known_error": "On magnetic metals in our tests, it missed measured formation enthalpies by 0.08 eV per atom and volumes by 2% on average. Its competing phases and elements may have used any of our builds. Put on one zero, their energies agreed within 0.13 meV per atom in nine of ten, but about one magnetic run in fifty ended in another state."}, "notes": ["A learned potential took the relaxation's first steps, and DFT finished it. No distortion of lower symmetry was looked for, except any that an order of spins or orbitals brings, so the crystal may be unstable against one.", "The hull is built from a list of measured and predicted phases of these elements, in the same method. Most of those were relaxed by a learned potential and then loosely by DFT, which in a few left the potential's cell as it was.", "In our tests the cohesive energies of 22 transition metals missed by 0.4 eV per atom on average, and a compound carries its elements' errors in proportion.", "The states at the Fermi level are averaged over about 0.1 eV.", "A label such as Cr1 counts that element's sites, in the structure's order.", "Our list of phases has no other structure of this formula, so none was compared.", "The relaxed crystal is itself among the listed phases, one from the Materials Project.", "r²SCAN puts the magnetic metals Cr, Fe and Co too low in energy beside many of their compounds, so one that has been made can seem unstable, most of all where that element is among its competing phases. In our tests, the formation energies of CoSb, Co₂P, Zr₂Co, HfCo₂, FeGe, FeSi and Cr₃Si lay about 0.1 to 0.2 eV per atom above measured ones, but those of Pt's alloys with Cr or Fe (CrPt₃, FePt, FePt₃ and Fe₃Pt) lay about as far below.", "r²SCAN can give a metal moments that are too large, or that the real one lacks, and can choose the wrong order."], "values": {"formation_energy_eV_per_atom": 0.117, "energy_above_hull_meV_per_atom": 119, "cohesive_energy_eV_per_atom": 4.31, "band_gap_eV": 0.0, "states_at_fermi_level_per_eV_per_atom": 0.61, "unenhanced_sommerfeld_coefficient_mJ_per_K2_per_mol_of_atoms": 1.44, "density_g_per_cm3": 7.2, "volume_Å3_per_atom": 10.15, "magnetic_order": "ferrimagnetic", "kind_of_order_is_decided_in_this_method": true, "net_moment_μB_per_formula_unit": 0.12, "dimensions_of_bonding": 3, "is_polar": false, "nearest_neighbours_Å": {"Cr–C": 2.09, "Cr–Cr": 2.4, "Cr–Fe": 2.41}, "neighbours": {"Cr1": "12 Cr at 2.53 Å", "Cr2": "3 C at 2.09 Å, 1 Fe at 2.41 Å and 9 Cr (3 at 2.50 and 6 at 2.62 Å)", "Cr3": "2 C at 2.11 Å (154° apart), 10 Cr (1 at 2.40, 5 at 2.53 and 4 at 2.62 Å) and 2 Fe at 2.90 Å", "Fe": "16 Cr (4 at 2.41 and 12 at 2.90 Å)", "C": "8 Cr (4 at 2.09 and 4 at 2.11 Å) [CCr₈ square antiprism]"}, "lowest_mixture_of_other_formulas": [{"formula": "Cr3C2", "space_group": "Pnma", "share_of_atoms": 0.517, "formation_energy_eV_per_atom": -0.004, "structure_is_from": "the Materials Project"}, {"formula": "Cr", "share_of_atoms": 0.414}, {"formula": "Fe", "share_of_atoms": 0.069}], "energy_above_that_mixture_meV_per_atom": 119}, "structure": {"cell": {"a": 10.558}, "sites": [["Cr", "4a", 0, 0, 0], ["Cr", "32f", 0.3818, 0.3818, 0.3818], ["Cr", "48h", 0, 0.1696, 0.1696], ["Fe", "8c", 0.25, 0.25, 0.25], ["C", "24e", 0.2755, 0, 0]], "relaxed_in": "r²SCAN", "before_relaxation": {"source": "a calculated one from the Materials Project", "space_group": "Fm-3m", "cell": {"a": 10.554}, "sites": [["Cr", "4a", 0, 0, 0], ["Cr", "32f", 0.382, 0.382, 0.382], ["Cr", "48h", 0, 0.1696, 0.1696], ["Fe", "8c", 0.25, 0.25, 0.25], ["C", "24e", 0.277, 0, 0]]}}, "notes_on_the_results": {"notes": ["Through its 3 C, Cr2 shares edges with 3 Cr, and corners with 15 Cr (Cr–C–Cr 77 to 142°). Through its 2 C, Cr3 shares corners with 14 Cr (Cr–C–Cr 74 to 142°). That count leaves out Fe.", "The formation energy is relative to antiferromagnetic bcc Cr, ferromagnetic bcc Fe and graphite."]}, "run_times": {"relaxation_and_ground_state": ["The learned potential PET-OMat, first guess at the structure, which DFT may not use (29 atoms): 21 s on 4 vCPUs (Intel Xeon).", "r²SCAN single point, 2 runs (29 atoms, 3×3×3 k-mesh, spin-polarised): 85 s to 7.5 min each on 4 vCPUs (Intel Xeon).", "r²SCAN single point (29 atoms, 5×5×5 k-mesh, spin-polarised, light settings): 4.2 min on 16 vCPUs (Intel Xeon).", "r²SCAN relaxation, 4 runs (29 atoms, 5×5×5 k-mesh, spin-polarised): from 25 s (5 steps) to 47 s (9 steps) on 16 vCPUs (Intel Xeon), summing to 2.4 min.", "r²SCAN single point, 18 runs (29 atoms, light settings): from 13 s (5×5×5 k-mesh) to 1.9 min (5×5×5 k-mesh, spin-polarised) on 4 vCPUs (Intel Xeon), summing to 15 min.", "r²SCAN single point, 73 runs (spin-polarised): from 10 s to 6.3 min (both of those: 29 atoms, 5×5×5 k-mesh, light settings) on 16 vCPUs, summing to 69 min.", "r²SCAN single point with band energies (29 atoms, 7×7×7 k-mesh, bands at 47 k-points, spin-polarised): 66 s on 16 vCPUs (Intel Xeon).", "Together these used 22 vCPU-hours."]}}